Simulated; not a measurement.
{"formula": "CaCu3MnRu3O12", "space_group": "R-3", "property": "relaxed structure and formation energy", "method": {"name": "r²SCAN+U (U = 3 eV on Cu and 1.7 eV on Mn)", "program": "dft", "known_error": "On oxides, oxysalts and halides of mono- and divalent Cu in our tests, each left out of the fit of its elements' energies, it missed measured formation enthalpies by 0.02 eV per atom on average. Its competing phases and elements may have used any of our builds. Put on one zero, their energies agreed within 0.13 meV per atom in nine of ten, but about one magnetic run in fifty ended in another state."}, "notes": ["A learned potential took the relaxation's first steps, and DFT finished it. No distortion of lower symmetry was looked for, except any that an order of spins or orbitals brings, so the crystal may be unstable against one.", "The hull is built from a list of measured and predicted phases of these elements, in the same method. Most of those were relaxed by a learned potential and then loosely by DFT, which in a few left the potential's cell as it was.", "The energies of the metals with a U, and of O₂, F₂ and Cl₂, each have a shift that is fitted to measured formation enthalpies.", "The states at the Fermi level are averaged over about 0.1 eV.", "A label such as O1 counts that element's sites, in the structure's order.", "Our list of phases has no other structure of this formula, so none was compared.", "The relaxed crystal is itself among the listed phases, one from the Materials Project.", "The calculation leaves out spin–orbit coupling, which is strong on Ru, and can change or remove the moments, and with them the order and any gap.", "r²SCAN+U can choose the wrong magnetic order, or give one to a crystal that really has none."], "caution": "Some of these results are doubtful; see the notes after them.", "values": {"formation_energy_eV_per_atom": -1.452, "energy_above_hull_meV_per_atom": 17, "band_gap_eV": 0.0, "states_at_fermi_level_per_eV_per_atom": 0.33, "unenhanced_sommerfeld_coefficient_mJ_per_K2_per_mol_of_atoms": 0.77, "density_g_per_cm3": 6.34, "volume_Å3_per_atom": 10.22, "magnetic_order": "ferrimagnetic", "kind_of_order_is_decided_in_this_method": false, "net_moment_μB_per_formula_unit": 0.0, "dimensions_of_bonding": 3, "is_polar": false, "nearest_neighbours_Å": {"Cu–O": 1.94, "Ru–O": 1.95, "Mn–O": 2.02, "Ca–O": 2.6}, "neighbours": {"Ca": "12 O (6 at 2.60 and 6 at 2.63 Å) [CaO₁₂ icosahedron]", "Cu": "8 O (4 at 1.94, 2 at 2.81 and 2 at 2.82 Å) [CuO₄ square, angles 84 to 96°; 4 more O at 3.31 to 3.32 Å]", "Mn": "6 O at 2.02 Å [MnO₆ octahedron]", "Ru": "6 O (2 at 1.95 and 4 at 1.98 Å) [RuO₆ octahedron]", "O1": "2 Cu at 1.94 and 2.81 Å, 1 Ru at 1.95 Å, 1 Mn at 2.02 Å and 1 Ca at 2.63 Å", "O2": "1 Cu at 1.94 Å, 2 Ru at 1.98 Å and 1 Ca at 2.60 Å"}, "shortest_distances_of_other_pairs_Å": {"Ca–Ru": 3.21, "Cu–Mn": 3.21, "Cu–Ru": 3.21, "Ca–Mn": 3.22, "Ca–Cu": 3.71, "Cu–Cu": 3.71, "Mn–Ru": 3.71, "Ru–Ru": 3.71}, "lowest_mixture_of_other_formulas": [{"formula": "RuO2", "space_group": "P4_2/mnm", "share_of_atoms": 0.412, "formation_energy_eV_per_atom": -1.292, "structure_is_from": "the Materials Project"}, {"formula": "CuO", "space_group": "C2/c", "share_of_atoms": 0.3, "formation_energy_eV_per_atom": -0.813, "structure_is_from": "the Materials Project"}, {"formula": "Ca2Mn3O8", "space_group": "C2/m", "share_of_atoms": 0.163, "formation_energy_eV_per_atom": -2.432, "structure_is_from": "the Materials Project"}, {"formula": "Ca2MnRuO6", "space_group": "P2_1/c", "share_of_atoms": 0.125, "formation_energy_eV_per_atom": -2.373, "structure_is_from": "the Materials Project"}], "energy_above_that_mixture_meV_per_atom": 17}, "structure": {"cell": {"a": 10.486, "c": 6.442}, "sites": [["Ca", "3a", 0, 0, 0], ["Cu", "9e", 0.5, 0, 0], ["Mn", "3b", 0, 0, 0.5], ["Ru", "9d", 0.5, 0, 0.5], ["O", "18f", 0.0165, 0.1643, 0.6818], ["O", "18f", 0.0442, 0.2611, 0.0874]], "relaxed_in": "r²SCAN+U (U = 3 eV on Cu and 1.7 eV on Mn)", "before_relaxation": {"source": "a calculated one from the Materials Project", "space_group": "R-3", "cell": {"a": 10.605, "c": 6.537}, "sites": [["Ca", "3a", 0, 0, 0], ["Cu", "9e", 0.5, 0, 0], ["Mn", "3b", 0, 0, 0.5], ["Ru", "9d", 0.5, 0, 0.5], ["O", "18f", 0.014, 0.1661, 0.6888], ["O", "18f", 0.0463, 0.2623, 0.0917]]}}, "notes_on_the_results": {"notes": ["Through its 12 O, Ca shares faces with 2 Mn and 6 Ru, edges with 6 Cu, and corners with 12 Cu. Through its 8 O, Cu shares edges with 2 Ca, 4 Cu, 2 Mn and 6 Ru, and corners with 4 Ca. Through its 6 O, Mn shares faces with 2 Ca, edges with 6 Cu, and corners with 6 Ru. Through its 6 O, Ru shares faces with 2 Ca, edges with 6 Cu, and corners with 2 Mn and 4 Ru (Ru–O–Ru 139°).", "The formation energy is relative to fcc Ca, Cu's fitted energy, Mn's fitted energy, hcp Ru and O₂'s fitted energy.", "Occupations of the d shells' natural orbitals, out of 1 for each spin, with U = 3 eV on Cu and 1.7 eV on Mn: Cu, majority 1.00 × 2, 0.99, 0.98, 0.96 and minority 1.00 × 3, 0.98, 0.42; Mn, majority 0.99 × 3, 0.77 × 2 and minority 0.18 × 2, 0.08, 0.06 × 2.", "The electrons with a U may settle in several states, and this is the lowest that a search found in this cell.", "The crystal comes out as a metal with its U, which suits insulators: a U favours moments, and an order of charges or orbitals that would open a gap can be missed."]}, "run_times": {"relaxation_and_ground_state": ["The learned potential PET-OMat, first guess at the structure, which DFT may not use (20 atoms): 13 s on 4 vCPUs (AMD EPYC).", "r²SCAN+U single point, 13 runs (20 atoms): from 9 s (3×3×3 k-mesh, spin-polarised, light settings) to 68 s (54 k-points, spin-polarised) on 4 vCPUs, summing to 6.3 min.", "r²SCAN+U single point, 42 runs (spin-polarised): from 7 s (20 atoms, 5×5×5 k-mesh, light settings) to 71 s (40 atoms, 256 k-points) on 16 vCPUs, summing to 14 min.", "r²SCAN+U search for the lowest filling of the orbitals, 2 runs (20 atoms, 3×3×3 k-mesh, spin-polarised, light settings): 24 s to 11 min each on 4 vCPUs (AMD EPYC).", "r²SCAN+U relaxation, 5 runs (spin-polarised): from 17 s (20 atoms, 6×6×6 k-mesh, 5 steps) to 98 s (40 atoms, 108 k-points, 10 steps) on 16 vCPUs (AMD EPYC), summing to 4.1 min.", "r²SCAN+U single point with band energies, 2 runs (20 atoms, 8×8×8 k-mesh, spin-polarised): 22 s (bands at 3 k-points) and 31 s (bands at 172 k-points) on 16 vCPUs (AMD EPYC).", "Together these used 6.2 vCPU-hours."]}}